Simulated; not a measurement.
{"formula": "SrO", "space_group": "Fm-3m", "property": "the gap in a hybrid whose share of exact exchange follows the crystal's screening", "method": {"name": "a dielectric-dependent hybrid, starting from the crystal as relaxed in r²SCAN", "program": "dft", "run_in": "DD-r²SCANH with spin–orbit coupling", "in_general": "DD-r²SCANH is r²SCAN with a share 1/ε∞ of exact exchange at every range. Elements beyond Ni bring spin–orbit coupling, except beside some lanthanides. Zero-point motion, narrowing wide gaps by up to 1 eV, is omitted. Allowing for both, over 39 solids (Riemelmoser et al., 2026, Nat. Commun. 17, 8323) its mean error was 0.1 eV for gaps under 4.5 eV and 0.4 above. HSE06 rivals it only below 2 eV. The DFT code gives the permittivity and the levels, and our own scripts find the band edges among them.", "caveats": ["This hybrid has no fitted number, but its authors chose r²SCAN as its base by agreement with measured band gaps, and this crystal may have been among those compared."]}, "notes": ["The DFT code calculated the crystal as relaxed in r²SCAN, with no atom moved, in the dielectric-dependent hybrid DD-r²SCANH, which here is r²SCAN with 28.4% exact exchange at every range.", "That share is the inverse of the electronic permittivity, which by perturbation theory in r²SCAN is 3.52."], "values": {"band_gap_by_DD-r²SCANH_in_eV": 6.11, "excess_of_the_least_direct_gap_over_the_band_gap_by_DD-r²SCANH_in_eV": 0.08, "electronic_permittivity_by_r²SCAN": 3.52}, "structure": {"cell": {"a": 5.16}, "sites": [["Sr", "4a", 0, 0, 0], ["O", "4b", 0.5, 0.5, 0.5]], "relaxed_in": "r²SCAN", "starting_structure": "a measured one from the Crystallography Open Database"}, "notes_on_the_results": {"notes": ["Band gap in DD-r²SCANH, with spin–orbit coupling: 6.11 eV, indirect, from Γ to X. The least direct gap is 6.19 eV, at X. Without the coupling the band gap is 6.13 eV."]}, "run_times": {"this_calculation": ["r²SCAN DFPT permittivity and Born charges with their ground state (2 atoms, 7×7×7 k-mesh, 8×8×8 k-mesh for the field's response in a reduced basis): 13 s on 4 vCPUs (Intel Xeon).", "r²SCAN-based global hybrid single point with band energies (2 atoms, 5×5×5 k-mesh, bands at 3 k-points): 4 s on 16 vCPUs (Intel Xeon).", "r²SCAN+SOC single point with band energies (2 atoms, 6×6×6 k-mesh, with a search for the band edges over many further k-points): 4 s on 4 vCPUs (Intel Xeon).", "r²SCAN-based global hybrid+SOC single point with band energies (2 atoms, 5×5×5 k-mesh, bands at 1 k-point): 5 s on 16 vCPUs (Intel Xeon).", "Together these used 3.5 vCPU-minutes."]}}